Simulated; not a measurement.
{"formula": "Ag2TeF6", "space_group": "P4_2/mnm", "property": "lattice thermal conductivity", "of": {"temperature_K": 300}, "method": {"name": "harmonic phonons by finite displacements in r²SCAN", "program": "Our DFT code for the forces and phonopy 4.13 for the interpolation, with our own scripts for the force constants and sums", "known_error": "In our tests of r²SCAN, 11 of 136 crystals with a measured structure had an imaginary mode, and in 7 crystals whose lowest mode was at 20i to 73i cm⁻¹, VASP's lay within 9 cm⁻¹ of it."}, "notes": ["The values leave out spin–orbit coupling.", "The remaining notes are on the crystal's structure and ground state.", "r²SCAN puts Cu's and Ag's filled d levels too high, so such a compound's gap is typically 1 to 2 eV too narrow, and can close."], "caution": "Some of these results are doubtful; see the notes after them.", "structure": {"cell": {"a": 5.33, "c": 10.876}, "sites": [["Ag", "4e", 0, 0, 0.3356], ["Te", "2a", 0, 0, 0], ["F", "4f", 0.2758, 0.2758, 0], ["F", "8j", 0.3163, 0.3163, 0.3567]], "relaxed_in": "r²SCAN", "starting_structure": "a calculated one from the Open Quantum Materials Database"}, "values": {"conductivity_W_per_m_K": null}, "ground_state": {"method": "r²SCAN", "program": "our DFT code", "energy_above_hull_meV_per_atom": 91, "magnetic_order": "none"}, "notes_on_the_results": {"notes": ["No conductivity was calculated, since the Boltzmann equation needs every phonon to be real.", "There are imaginary modes at 6 of the 6 wavevectors that were calculated. The lowest calculated mode is 151i cm⁻¹ at Γ. It has 90% of its kinetic energy on F. F moves furthest. So the crystal would distort at 0 K, unless zero-point motion prevents it. Heat can make such a structure stable, which harmonic phonons can't show."]}, "run_times": {"this_property": ["Our DFT code, r²SCAN single point (18 atoms, 64 k-points): 17 s on 4 vCPUs (AMD EPYC).", "Our DFT code, r²SCAN single point, 41 runs: from 11 s (18 atoms, 64 k-points) to 47 s (36 atoms, 32 k-points) on 16 vCPUs, summing to 16 min.", "Our DFT code, r²SCAN DFPT permittivity and Born charges with their ground state (18 atoms, 36 k-points, further k-points of its own for the field's response): 19 s on 16 vCPUs (AMD EPYC).", "phonopy, phonon spectrum and thermal properties from given force constants (18 atoms): 3 s on 4 vCPUs (AMD EPYC).", "phonopy, phonon density of states from given force constants (18 atoms): 2 s on 4 vCPUs (AMD EPYC).", "Together these used 4.4 vCPU-hours."]}}